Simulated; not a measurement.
{"formula": "Nb3Ni2", "space_group": "I4/mmm", "property": "relaxed structure and formation energy", "method": {"name": "r²SCAN", "program": "dft", "known_error": "On alloys and other crystals with few anions or none in our tests, it missed measured formation enthalpies by 0.05 eV per atom and volumes by 1.5% on average. Its competing phases and elements may have used any of our builds. Put on one zero, their energies agreed within 0.13 meV per atom in nine of ten, but about one magnetic run in fifty ended in another state."}, "notes": ["A learned potential took the relaxation's first steps, and DFT finished it. No distortion of lower symmetry was looked for, except any that an order of spins or orbitals brings, so the crystal may be unstable against one.", "The hull is built from a list of measured and predicted phases of these elements, in the same method. Most of those were relaxed by a learned potential and then loosely by DFT, which in a few left the potential's cell as it was.", "In our tests the cohesive energies of 22 transition metals missed by 0.4 eV per atom on average, and a compound carries its elements' errors in proportion.", "The states at the Fermi level are averaged over about 0.1 eV.", "A label such as Nb1 counts that element's sites, in the structure's order.", "The formation energy is relative to bcc Nb and ferromagnetic fcc Ni."], "values": {"formation_energy_eV_per_atom": -0.085, "energy_above_hull_meV_per_atom": 105, "cohesive_energy_eV_per_atom": 5.81, "band_gap_eV": 0.0, "states_at_fermi_level_per_eV_per_atom": 0.85, "unenhanced_sommerfeld_coefficient_mJ_per_K2_per_mol_of_atoms": 2.01, "density_g_per_cm3": 8.71, "volume_Å3_per_atom": 15.11, "magnetic_order": "none", "dimensions_of_bonding": 3, "is_polar": false, "nearest_neighbours_Å": {"Nb–Ni": 2.61, "Nb–Nb": 2.84}, "neighbours": {"Nb1": "12 Nb (8 at 2.84 and 4 at 3.20 Å) and 2 Ni at 3.02 Å", "Nb2": "5 Ni (4 at 2.61 and 1 at 2.63 Å) and 9 Nb (4 at 2.84, 4 at 3.20 and 1 at 3.45 Å)", "Ni": "6 Nb (4 at 2.61, 1 at 2.63 and 1 at 3.02 Å) and 4 Ni at 2.62 Å"}, "lowest_mixture_of_other_formulas": [{"formula": "Nb7Ni6", "space_group": "R-3m", "share_of_atoms": 0.52, "formation_energy_eV_per_atom": -0.21, "structure_is_from": "the Materials Project"}, {"formula": "Nb2Ni", "space_group": "I4/mcm", "share_of_atoms": 0.48, "formation_energy_eV_per_atom": -0.169, "structure_is_by_analogy": true}], "energy_above_that_mixture_meV_per_atom": 105}, "structure": {"cell": {"a": 3.199, "c": 14.758}, "sites": [["Nb", "2a", 0, 0, 0], ["Nb", "4e", 0, 0, 0.3831], ["Ni", "4e", 0, 0, 0.2049]], "relaxed_in": "r²SCAN", "before_relaxation": {"source": "a calculated one from the Open Quantum Materials Database", "space_group": "I4/mmm", "cell": {"a": 3.214, "c": 14.698}, "sites": [["Nb", "2a", 0, 0, 0], ["Nb", "4e", 0, 0, 0.3848], ["Ni", "4e", 0, 0, 0.2043]]}}, "notes_on_the_results": {"notes": ["Another structure of this formula, one built by analogy with a form of V₃Ni₂, in space group P2/m, lies 33 meV per atom below the crystal. That structure has a formation energy of −0.118 eV per atom and 14.9 Å³ per atom, and is listed with 30 atoms in its primitive cell. On its own mesh of k-points, that structure's gap is zero in r²SCAN.", "No lower state came from starting with parallel or opposed spins."]}, "run_times": {"relaxation_and_ground_state": ["The learned potential PET-OMat, first guess at the structure, which DFT may not use (5 atoms): 13 s on 4 vCPUs (AMD EPYC).", "r²SCAN single point, 16 runs: from 4 s (5 atoms, 512 k-points, light settings) to 21 s (10 atoms, 288 k-points, spin-polarised, light settings) on 4 vCPUs, summing to 2.9 min.", "r²SCAN relaxation (5 atoms, 512 k-points, 6 steps): 5 s on 16 vCPUs (AMD EPYC).", "r²SCAN relaxation (5 atoms, 1,125 k-points, 5 steps): 11 s on 4 vCPUs (AMD EPYC 9R45).", "r²SCAN single point with band energies (5 atoms, 576 k-points, bands at 255 k-points): 19 s on 4 vCPUs (Intel Xeon Platinum 8259CL).", "Together these used 16 vCPU-minutes."]}}